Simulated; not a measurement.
{"formula": "BaIn2Te4", "space_group": "Cccm", "property": "band gap under pressure", "method": {"name": "r²SCAN+rVV10, from cells of slightly less and more volume with the shape and atoms relaxed, at 0 K", "program": "dft", "known_error": "In our tests of r²SCAN on nine mostly stiff crystals without moments, the gap's dE/d ln V was on average 1.0 eV from the measured one and its dE/dP 7 meV per GPa, though a soft crystal's error per GPa can be many times that."}, "notes": ["The slopes leave out spin–orbit coupling, which can change them.", "The remaining notes are on the crystal's structure and ground state.", "The gap in r²SCAN+rVV10 is typically 20 to 30% too narrow, by our tests.", "With spin–orbit coupling a gap in r²SCAN+rVV10 is usually too narrow, so it needn't be nearer the real one than the gap without."], "caution": "Some of these results are doubtful; see the notes after them.", "values": {"gap_slope_with_pressure_meV_per_GPa": -51.5, "gap_slope_with_log_volume_eV": 1.21, "least_direct_gap_slope_with_log_volume_eV": 0.63, "hydrostatic_bulk_modulus_GPa": 23.5}, "structure": {"cell": {"a": 7.177, "b": 12.089, "c": 12.185}, "sites": [["Ba", "4a", 0, 0, 0.25], ["In", "8l", 0.0017, 0.2611, 0], ["Te", "8k", 0.25, 0.25, 0.1787], ["Te", "8l", 0.2343, 0.9284, 0]], "relaxed_in": "r²SCAN+rVV10", "starting_structure": "a calculated one from the Materials Project"}, "ground_state": {"method": "r²SCAN+rVV10", "program": "dft", "energy_above_hull_meV_per_atom": 0, "band_gap_eV": 1.25, "band_gap_with_spin_orbit_eV": 1.05, "magnetic_order": "none"}, "notes_on_the_results": {"notes": ["With 2% less and more volume (steps of 0.02 in ln V), and the shape and atoms relaxed, the pressure changes by +0.49 and −0.45 GPa, which is a bulk modulus of 23.5 GPa. Each 1% of volume changes a by 0.22%, b by 0.38% and c by 0.40%.", "The r²SCAN+rVV10 gap changes by −24 meV when squeezed and by +24 meV when stretched, so dE/d ln V is 1.21 eV and dE/dP is −51.5 meV per GPa.", "The least direct gap changes by −11 meV when squeezed and by +14 meV when stretched, so its dE/d ln V is 0.63 eV and its dE/dP is −26.7 meV per GPa.", "A slope of under 1 eV in the volume is within the method's error, so even its sign is unsure."]}, "run_times": {"this_property": ["r²SCAN+rVV10 relaxation in a fixed cell, 6 runs (14 atoms, 81 k-points): from 9 s (1 step) to 26 s (4 steps) on 16 vCPUs (AMD EPYC), summing to 1.8 min.", "r²SCAN+rVV10 single point with band energies (14 atoms, 16 k-points, bands at 26 k-points): 9 s on 16 vCPUs (AMD EPYC).", "r²SCAN+rVV10 single point with band energies, 2 runs (14 atoms, 16 k-points, bands at 15 k-points): 19 s each on 4 vCPUs (AMD EPYC).", "Together these used 33 vCPU-minutes."]}}